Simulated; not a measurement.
{"formula": "LaIr2Zn9", "space_group": "I4_1/amd", "property": "optical response and colour of a metal", "method": {"name": "r²SCAN", "program": "dft", "known_error": "In our tests on 21 metals, its reflectance near 633 nm missed the measured one by 4 percentage points in the median, but by 19 to 28 in copper, TiN and AuAl₂, and in an earlier test by 38 in VN."}, "notes": ["The spectrum is that of independent particles, without local fields or spin–orbit coupling. The free electrons' damping isn't calculated, but taken as 0.1 eV. The transitions between bands are smeared by 0.1 eV, and their lifetimes, which would smooth peaks and dips, are left out.", "A reflectance is a flat surface's at normal incidence, and the colour is that of its mirror reflection in daylight. They and ε are means over polarisations. The film is free-standing and has that mean ε, and the sunlight is AM1.5G. The sphere is far smaller than the wavelength, and a value for a range is a mean over photon energy.", "r²SCAN misplaces the f levels of La, so the transitions from or to them are unreliable.", "The lowest plasmon is taken as the first energy at which ε₁ rises through zero with an ε₂ under 2, or under 5 if that zero is sharp. The strongest peak of energy loss can lie far higher. Over 8 eV ε₁ often grazes zero, so the plasmon can be many eV wide, and another zero could have counted. Its energy hasn't been tested against measurement."], "values": {"unscreened_plasma_energy_of_free_electrons_eV": 3.38, "least_unscreened_plasma_energy_over_polarisations_eV": 3.31, "polarisation_of_plasmon_and_onset": "none, as they are those of the mean ε", "lowest_plasmon_eV": 13.8, "interband_onset_eV": null, "reflectance_percent": {"450 nm": 57, "550 nm": 57, "633 nm": 61, "650 nm": 62}, "permittivity_at_633_nm": {"ε1": -6.5, "ε2": 19}, "interband_ε2": {"0.5 eV": 93, "0.75 eV": 59, "1 eV": 44, "1.25 eV": 32, "1.5 eV": 28, "2 eV": 18, "3 eV": 12, "5 eV": 6.4}, "plasmonic_quality_−ε1/ε2_at_633_nm": 0.34, "colour_CIELAB": {"L*": 80, "a*": 1, "b*": 0, "C*": 1}, "sunlight_absorbed_by_an_opaque_piece_percent": 36, "daylight_through_a_10_nm_film_percent": 23, "width_of_hyperbolic_range_eV": 0.0, "absorption_of_a_small_sphere_in_water_um2_per_um3": {"400 to 700 nm": 17, "700 to 1350 nm": 4.4}, "mean_interband_ε2_from_800_to_2500_nm": 46}, "structure": {"origin_choice": 2, "cell": {"a": 10.513, "c": 6.905}, "sites": [["La", "4a", 0, 0.75, 0.125], ["Ir", "8d", 0, 0, 0.5], ["Zn", "4b", 0, 0.25, 0.375], ["Zn", "32i", 0.1228, 0.0425, 0.1846]], "relaxed_in": "r²SCAN", "starting_structure": "a calculated one from the Alexandria database"}, "ground_state": {"method": "r²SCAN", "program": "dft", "energy_above_hull_meV_per_atom": 0, "magnetic_order": "none"}, "notes_on_the_results": {"notes": ["The free electrons' plasma energy is 3.38 eV (3.4 across c and 3.3 along c). With the transitions between bands, the lowest plasmon lies at 13.80 eV, where the mean ε₁ rises through zero and ε₂, with the free electrons' part, is 1.1.", "The mean ε₂ of the transitions between bands is already over 1 at 0.3 eV, the lowest energy that is looked at, so no onset is given. A clear window, in which it stays under 1 just above the plasmon, is looked for only where the plasmon lies under 5 eV.", "The absorption of a small sphere of it in water has no strong, clear peak between 0.5 and 5 eV, but rises to 81 μm² per μm³ by 5 eV. The sphere's plasmon needs ε₁ near −3.5 and a small ε₂.", "From 1.08 eV to 1.59 eV, ε₁ is negative for one polarisation and positive for another. But to count as hyperbolic it has to be larger in size than ε₂ in both, and no such range is 0.05 eV wide. Within that stretch it comes nearest at 1.48 eV, where ε is −13 + 27i across c and 2.3 + 32i along c."]}, "run_times": {"this_property": ["r²SCAN single point with independent-particle optics (24 atoms, 160 k-points, 80-point k-mesh for the optics, 312 bands, k·p interpolation between the k-points): 6.7 min on 4 vCPUs (Intel Xeon)."]}}